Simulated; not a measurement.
{"formula": "BaCaPd2Ga2", "space_group": "P-3m1", "property": "plasma frequency and Fermi velocity", "method": {"name": "r²SCAN", "program": "The DFT code and BoltzTraP2 26.3.1", "known_error": "In our tests on 28 metals, its plasma frequencies missed the measured ones by 13% in the median and were mostly too high, most of all in the magnets Fe and FeSn, at 1.7 and 2.6 times the measured."}, "notes": ["BoltzTraP2 interpolated the bands from 3074 irreducible k-points. The sums over the Fermi surface are at 300 K, without spin–orbit coupling. The plasma frequency is Drude's, unscreened. All electrons are taken to have one mean free path λ, which isn't calculated. Correlations that make electrons heavier are left out."], "structure": {"cell": {"a": 4.449, "c": 8.323}, "sites": [["Ba", "1a", 0, 0, 0], ["Ca", "1b", 0, 0, 0.5], ["Pd", "2d", "1/3", "2/3", 0.2944], ["Ga", "2d", "1/3", "2/3", 0.7074]], "relaxed_in": "r²SCAN", "starting_structure": "a calculated one from the Alexandria database"}, "values": {"plasma_frequency_eV": 4.51, "rms_fermi_velocity_1e5_m_per_s": 6.24, "resistivity_times_mean_free_path_1e-16_ohm_m2": 17.2, "lowest_plasma_frequency_eV": 1.56, "highest_plasma_frequency_eV": 5.41, "resistivity_times_mean_free_path_along_best_axis_1e-16_ohm_m2": 12.2, "resistivity_times_mean_free_path_along_worst_axis_1e-16_ohm_m2": 91.3}, "ground_state": {"method": "r²SCAN", "program": "dft", "energy_above_hull_meV_per_atom": 55, "magnetic_order": "none"}, "notes_on_the_results": {"notes": ["The plasma frequency is 5.41 eV in the ab plane and 1.56 along c, with a root mean square of 4.51. On their own k-mesh, these sums have 0.47 states per eV and atom at the Fermi level.", "The resistivity times λ is 12.2 × 10⁻¹⁶ Ω m² in the ab plane and 91.3 along c, with a harmonic mean of 17.2."]}, "run_times": {"this_property": ["r²SCAN single point with band energies, 2 runs (6 atoms, 375 k-points): 14 s (bands at 69 k-points) and 16 s (bands at 192 k-points) on 4 vCPUs (AMD EPYC).", "r²SCAN single point with band energies, 8 runs (6 atoms, 375 k-points): from 9 s (bands at 320 k-points) to 20 s (bands at 1,537 k-points) on 16 vCPUs (AMD EPYC), summing to 1.8 min.", "BoltzTraP2, band interpolation and Boltzmann transport, 5 runs (6 atoms, 5 bands): from 8 s (192 irreducible k-points) to 81 s (3,074 irreducible k-points) on 4 vCPUs (AMD EPYC), summing to 2.0 min.", "Together these used 38 vCPU-minutes."]}}